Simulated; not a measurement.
{"formula": "BaCa(CO3)2", "space_group": "P2_1/m", "property": "point defect", "of": {"defect": "La on Ca's site"}, "method": {"name": "r²SCAN supercell at one k-point, searched from several starting structures in PBEsol, corrected for its size, and set against HSE06's band edges", "program": "VASP 6.6.1, with our DFT code for the band edges and the permittivity, and pydefect 0.10.1 for the correction", "known_error": "Twenty donors' levels were 0.15 eV from measured ones on average, but the seven deeper than 0.1 eV were 0.4 off and the worst 1.4; formation energies were 0.5 eV off for Schottky and Frenkel pairs, nearly all in halides, and a like calculation of neutral oxygen vacancies was 0.8 eV off."}, "notes": ["Charges from +1 to −3 were calculated, in a supercell of 80 atoms whose images lie 10.3 Å apart. There, at one mean-value k-point, away from Γ, VASP relaxed 17 defect structures with PBEsol, and then, with r²SCAN, the best at each charge that the defect held. A relaxation stops, often at its first step in the second functional, once it is predicted to gain under 4 meV more in the first or 8 meV in the second, and that gain is counted. One that runs out of steps may have up to 50 meV left. The size correction (after Kumagai and Oba) uses a static permittivity of 7.4 to 9.6 by axis.", "Where La has a partly filled d or f shell, its levels are less sure, since r²SCAN misplaces such a shell.", "The remaining notes are on the crystal's structure and ground state.", "The gap in r²SCAN is typically 20 to 30% too narrow, by our tests."], "structure": {"cell": {"a": 6.541, "b": 5.249, "c": 8.094, "beta": 106.21}, "sites": [["Ba", "2e", 0.2102, 0.25, 0.3518], ["Ca", "2e", 0.3038, 0.25, 0.8767], ["C", "2e", 0.7478, 0.25, 0.399], ["C", "2e", 0.7531, 0.25, 0.8854], ["O", "2e", 0.64, 0.25, 0.5085], ["O", "2e", 0.9374, 0.25, 0.8638], ["O", "4f", 0.1923, 0.5382, 0.6538], ["O", "4f", 0.3475, 0.5394, 0.1064]], "relaxed_in": "r²SCAN", "starting_structure": "a measured one from the Crystallography Open Database"}, "values": {"host_band_gap_eV": 6.72, "stable_charges": [1, -1, -2, -3], "further_charges_may_be_stable": true, "transition_levels": [{"charges": "+1/-1", "above_valence_band_eV": 4.83, "below_conduction_band_eV": 1.89}, {"charges": "-1/-2", "above_valence_band_eV": 5.76, "below_conduction_band_eV": 0.96}, {"charges": "-2/-3", "above_valence_band_eV": 5.84, "below_conduction_band_eV": 0.88}], "formation_energy_with_fermi_level_at_valence_band_top_eV": {"+1": -2.34, "0": 2.59, "-1": 7.33, "-2": 13.09, "-3": 18.93}, "formation_energy_with_fermi_level_in_mid_gap_eV": 1.02, "growth_for_these_energies": {"favours_the_defect": "most", "chemical_potentials_from_elements_at_0_K_eV": {"La": -5.97, "Ca": -4.73}, "in_equilibrium_with": ["elemental C", "solid BaCO₃ from the Materials Project", "solid La₂(CO₃)₃ from our own calculations", "solid La₂O₂(CO₃) from the Materials Project"]}, "unpaired_electrons": {"+1": 0, "-1": 0, "-2": 1, "-3": 0}, "capture_of_a_carrier": {"charge_before": -1, "captures": "hole", "zero_phonon_line_eV": 4.73, "relaxation_energy_eV": 1.78, "mean_phonon_energy_meV": 97, "huang_rhys_factor": 18.4, "classical_barrier_to_nonradiative_capture_eV": 1.23, "emission_peak_if_radiative_eV": 2.95, "emission_width_at_300_K_eV": 1.0}}, "ground_state": {"method": "r²SCAN", "program": "our DFT code", "energy_above_hull_meV_per_atom": 0, "magnetic_order": "none"}, "notes_on_the_results": {"notes": ["Aligned by the mean electrostatic potential, HSE06's valence-band top lies 0.87 eV below r²SCAN's, and its conduction-band bottom 0.47 eV above r²SCAN's, whose gap is 5.38 eV with the supercell's settings. Unless it is said below, a deep level stays put while those edges move, so its depth changes by that edge's shift.", "The level (+1/−1) takes more than one electron at once, but there the charge 0 lies 0.10 eV higher, so near that a negative U isn't shown.", "At a charge of +1, it has 7 O at 2.36 to 2.52 Å, where Ca had 7 O at 2.31 to 2.50 Å. At a charge of −1, it has 7 O at 2.26 to 2.70 Å and 1 C at 2.62 Å, where Ca had 7 O at 2.31 to 2.50 Å, and lies 0.3 Å off the site. At a charge of −2, with one unpaired electron and 54% of the atoms' spin on one C, it has 7 O at 2.28 to 2.57 Å and 1 C at 2.67 Å, where Ca had 7 O at 2.31 to 2.50 Å, and lies 0.3 Å off the site. At a charge of −3, it has 7 O at 2.32 to 2.58 Å and 1 C at 2.72 Å, where Ca had 7 O at 2.31 to 2.50 Å, and lies 0.3 Å off the site.", "At a charge of −1 the defect can capture a hole from the valence-band top, which frees 4.73 eV. The atoms then move, by 3.2 amu^½ Å in mass-weighted distance, and give 1.78 eV to phonons, so the emission peaks at 2.95 eV. Of that relaxation, 0.42 eV is the correction for the cell's size, mostly for the ions' polarisation beyond it. The motion and its forces are only those within the cell. By the forces that set off that motion, the phonons' mean energy is 97 meV, and so the Huang–Rhys factor is 18. That makes the band 0.98 eV wide at half its height in the cold, and 1.00 eV at 300 K. The two states' parabolas cross 1.2 eV up, which is the classical barrier to capture without light. Any error in HSE06's gap passes into these energies. This capture is at the level (0/−1), 4.73 eV above the valence-band top and 1.99 eV below the conduction-band bottom. That isn't among the levels above, since the state at a charge of 0 misses being stable by 0.10 eV where it comes nearest. In that state, with one unpaired electron and 59% of the atoms' spin on one C and one O, it has 7 O at 2.35 to 2.60 Å, where Ca had 7 O at 2.31 to 2.50 Å. Stiff modes rule the phonons' mean energy, so the Huang–Rhys factor is a lower bound. The hole is taken from its band's edge, though by this method it first traps itself in this crystal, by 0.83 eV, which would lower the zero-phonon line by as much. In our tests in GaN, this method's emission peaks were 0.15 to 0.9 eV too low.", "O₂ is taken as no richer than at 1000 K and 1 bar, and all else is at 0 K. With the Fermi level less than 2.34 eV above the valence-band top, or less than 0.41 eV below the conduction-band bottom, its energy is below zero, so it would form until it had pushed the Fermi level back.", "By this method, the last electron at a charge of −2 and −3 is bound hardly more deeply, if at all, than one that traps itself in the perfect crystal, which gains 1.86 eV with its self-interaction avoided. So it may belong or pass to the host, and those charges may not be stable. The charge −2 is stable by only 0.04 eV, which is within this method's error, so it may not be stable at all. This La has its usual valence at a charge of +1, so at −1, −2 and −3 the last electrons may be trapped on the host's atoms beside it. Only the nearest neighbours are listed, so longer bonds may be left out. HSE06 often makes so wide a gap too narrow, by a few tenths of an eV or, in the widest, by over 2 eV, so levels may lie further from one edge or both than is given, and one just inside the true gap may be missed. The edges' error also passes into the formation energies of charged states, and of those with a shallow or localised carrier."]}, "run_times": {"this_property": ["Our DFT code, r²SCAN single point (20 atoms, 36 k-points): 9 s on 4 vCPUs (AMD EPYC).", "Our DFT code, HSE06 single point with band energies (20 atoms, 24 k-points, bands at 2 k-points): 53 s on 16 vCPUs (AMD EPYC).", "Our DFT code, r²SCAN single point with band energies (20 atoms, 72 k-points, bands at 4 k-points): 15 s on 4 vCPUs (AMD EPYC).", "Our DFT code, r²SCAN DFPT Γ-point phonons, permittivity and Born charges with their ground state (20 atoms, 36 k-points, further k-points of its own for the field's response): 36 s on 16 vCPUs (AMD EPYC).", "pydefect, finite-size charge corrections, 19 runs: 2 to 3 s each on 4 vCPUs, summing to 39 s.", "Its runs, timed or not, include those on the perfect crystal, and any on an element, but not those behind its hull of competing phases."]}}